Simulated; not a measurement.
{"series": "Quadrupole couplings: oxygen vacancies in amorphous In–Ga–Zn oxides in which Zn is 5/6 of the cations", "what_changes": "how much of the rest is Ga, in place of In, and the rate of cooling where the members' names differ in it", "about": "These values are gathered from the members' own records, and the series may have further members that aren't given here. A pair of members is compared in the methods that have both. The methods disagree on it if two put it in opposite orders, each by more than any stated margin, and it's otherwise too close to tell if one is within that margin. Signs are counted likewise. A percentage is null where the mean size is within the margin. Agreement between methods doesn't show that they're right.", "quantities": [{"quantity": "the mean over a film of the size of ¹⁷O's C_Q at the most changed O within 4 Å at charge +2, in MHz", "methods_and_checks": ["Plane-wave PAW DFT in VASP 6.6.1, with the potentials In_d, Ga_d_GW, Zn, O and H, at 450 eV, in a periodic amorphous cell of about 72 metal atoms, made self-consistent at the one k-point (¼, ¼, ¼). Each run begins with a rough one in PBEsol, which in a charged cell gives a BRMIX warning, as it starts from neutral atoms. Every run is a single point at a structure that r²SCAN relaxed in our DFT code, in a cell that a learned potential had quenched. A defect's structure is a minimum from a search about one site. It needn't be the lowest there, nor its charge the stable one. The cell has one defect for about 100 O, and a uniform background cancels any charge. Its O are matched to the perfect film's by the least movement, which also names any vacant site, and a distance from the defect is from the nearest of that site and its H. r²SCAN and LAK are meta-GGAs, and HSE06 is a screened hybrid. A quadrupole coupling, as NMR sees it, is C_Q = eQV_zz/h, where V_zz is the largest principal value in size of the electric field gradient at the nucleus, with the atoms at rest and no spin. η is that tensor's asymmetry, from 0 to 1, and near 1 the sign of C_Q means little. Q is 2.85783 for ²H, −25.58 for ¹⁷O, 772 for ¹¹⁵In, 107 for ⁷¹Ga and 122 for ⁶⁷Zn, in mb (Pyykkö, Mol. Phys. 116, 1328, 2018), the last good to 8%. The cores are frozen, so their polarisation is left out. The atoms described are any H, any hydroxyl's O, the nearest metal to any H on metal and, where electrons are trapped, the nearby metal or pair of metals whose spheres gain most s electrons in r²SCAN. Beside an H, those must also match the metals that hold the electrons in our DFT code. If that leaves no O or no metal, the most changed one is added, which is that within 4 Å whose 1s level the defect moves most, up or down. In, Ga and Zn count as bonded to O within 2.65, 2.35 and 2.5 Å, and to H within 2.45, 2.2 and 2.25, and H to O within 1.3. Against PySCF's r²SCAN with all electrons in 11 small molecules, the gradients at In, Ga and Zn were on average 10 to 12% too small with the usual potentials, and 2 to 4% with semicore ones, which free the next s and p shells. With either they were about 4% too small at O, and 3% too large at H. In four cells of amorphous InGaZnO₄, semicore potentials raised In's by 10%, Ga's by 9% and Zn's by 4%. No value here is corrected for that. In five defects' cells with the usual potentials, a cutoff of 600 eV or four k-points moved an element's in r²SCAN by under 1% on average. No larger cell was tried, and no second code has repeated a film. Against seven measured couplings of Zn, Ga and O in crystalline oxides and hydroxides, r²SCAN's median miss was 20%, which misses our bar of 15%, LAK's 20% and HSE06's 18%. r²SCAN's were 20 to 26% too small at three Ga, 43% at the one Zn, and up to 17% too large at three O. With semicore potentials, which we tried afterwards, its median miss was 18%. We found none at In or H, or in a film. Sites with no such form, which can be most of them, give no value. Two sites that lead to one form count once, and a quantity is over those that have it in all its methods. The methods share their atoms, so they can agree on a difference that is only the sample's scatter."], "members": [{"member": "In:Ga:Zn = 1:0:5, cooled at 30 K/ps", "note": "Over 25 values, with a standard error of about 0.21. In 9, the form leaves a lasting rearrangement of the film. In 2, the form lies over another that a wider search found at its site. In 1, the form relaxes to another structure in HSE06.", "r²SCAN": 2.53, "LAK": 2.42, "HSE06": 2.63}, {"member": "In:Ga:Zn = 0:1:5, cooled at 30 K/ps", "note": "Over 29 values, with a standard error of about 0.23. In 12, the form leaves a lasting rearrangement of the film. In 4, the form lies over another that a wider search found at its site.", "r²SCAN": 3.17, "LAK": 2.99, "HSE06": 3.28}], "agreement": {"margin": 0.32, "all methods": {"on_each_member's_sign": {"agree": 2, "disagree": 0}, "on_each_pair's_order": {"agree": 1, "disagree": 0}}, "LAK against r²SCAN": {"on_each_member's_sign": {"agree": 2, "disagree": 0}, "on_each_pair's_order": {"agree": 1, "disagree": 0}, "mean_difference": -0.145, "mean_absolute_difference_as_percent_of_the_mean_size": 5.1, "mean_absolute_difference_in_changes_between_members_as_percent_of_their_mean_size": 10.9}, "HSE06 against r²SCAN": {"on_each_member's_sign": {"agree": 2, "disagree": 0}, "on_each_pair's_order": {"agree": 1, "disagree": 0}, "mean_difference": 0.105, "mean_absolute_difference_as_percent_of_the_mean_size": 3.7, "mean_absolute_difference_in_changes_between_members_as_percent_of_their_mean_size": 1.6}}}, {"quantity": "the mean over a film of the size of ¹⁷O's C_Q at the most changed O within 4 Å at charge 0, in MHz", "methods_and_checks": ["Plane-wave PAW DFT in VASP 6.6.1, with the potentials In_d, Ga_d_GW, Zn, O and H, at 450 eV, in a periodic amorphous cell of about 72 metal atoms, made self-consistent at the one k-point (¼, ¼, ¼). Each run begins with a rough one in PBEsol, which in a charged cell gives a BRMIX warning, as it starts from neutral atoms. Every run is a single point at a structure that r²SCAN relaxed in our DFT code, in a cell that a learned potential had quenched. A defect's structure is a minimum from a search about one site. It needn't be the lowest there, nor its charge the stable one. The cell has one defect for about 100 O, and a uniform background cancels any charge. Its O are matched to the perfect film's by the least movement, which also names any vacant site, and a distance from the defect is from the nearest of that site and its H. r²SCAN and LAK are meta-GGAs, and HSE06 is a screened hybrid. A quadrupole coupling, as NMR sees it, is C_Q = eQV_zz/h, where V_zz is the largest principal value in size of the electric field gradient at the nucleus, with the atoms at rest and no spin. η is that tensor's asymmetry, from 0 to 1, and near 1 the sign of C_Q means little. Q is 2.85783 for ²H, −25.58 for ¹⁷O, 772 for ¹¹⁵In, 107 for ⁷¹Ga and 122 for ⁶⁷Zn, in mb (Pyykkö, Mol. Phys. 116, 1328, 2018), the last good to 8%. The cores are frozen, so their polarisation is left out. The atoms described are any H, any hydroxyl's O, the nearest metal to any H on metal and, where electrons are trapped, the nearby metal or pair of metals whose spheres gain most s electrons in r²SCAN. Beside an H, those must also match the metals that hold the electrons in our DFT code. If that leaves no O or no metal, the most changed one is added, which is that within 4 Å whose 1s level the defect moves most, up or down. In, Ga and Zn count as bonded to O within 2.65, 2.35 and 2.5 Å, and to H within 2.45, 2.2 and 2.25, and H to O within 1.3. Against PySCF's r²SCAN with all electrons in 11 small molecules, the gradients at In, Ga and Zn were on average 10 to 12% too small with the usual potentials, and 2 to 4% with semicore ones, which free the next s and p shells. With either they were about 4% too small at O, and 3% too large at H. In four cells of amorphous InGaZnO₄, semicore potentials raised In's by 10%, Ga's by 9% and Zn's by 4%. No value here is corrected for that. In five defects' cells with the usual potentials, a cutoff of 600 eV or four k-points moved an element's in r²SCAN by under 1% on average. No larger cell was tried, and no second code has repeated a film. Against seven measured couplings of Zn, Ga and O in crystalline oxides and hydroxides, r²SCAN's median miss was 20%, which misses our bar of 15%, LAK's 20% and HSE06's 18%. r²SCAN's were 20 to 26% too small at three Ga, 43% at the one Zn, and up to 17% too large at three O. With semicore potentials, which we tried afterwards, its median miss was 18%. We found none at In or H, or in a film. Sites with no such form, which can be most of them, give no value. Two sites that lead to one form count once, and a quantity is over those that have it in all its methods. The methods share their atoms, so they can agree on a difference that is only the sample's scatter."], "members": [{"member": "In:Ga:Zn = 1:0:5, cooled at 30 K/ps", "note": "Over 24 values, with a standard error of about 0.22. In 10, the form is shallow in r²SCAN, and may ionise in a larger cell. In 3, the form leaves a lasting rearrangement of the film.", "r²SCAN": 2.42, "LAK": 2.3, "HSE06": 2.51}, {"member": "In:Ga:Zn = 0:1:5, cooled at 30 K/ps", "note": "Over 28 values, with a standard error of about 0.18. In 2, the form leaves a lasting rearrangement of the film.", "r²SCAN": 3.42, "LAK": 3.22, "HSE06": 3.54}], "agreement": {"margin": 0.31, "all methods": {"on_each_member's_sign": {"agree": 2, "disagree": 0}, "on_each_pair's_order": {"agree": 1, "disagree": 0}}, "LAK against r²SCAN": {"on_each_member's_sign": {"agree": 2, "disagree": 0}, "on_each_pair's_order": {"agree": 1, "disagree": 0}, "mean_difference": -0.16, "mean_absolute_difference_as_percent_of_the_mean_size": 5.5, "mean_absolute_difference_in_changes_between_members_as_percent_of_their_mean_size": 8.0}, "HSE06 against r²SCAN": {"on_each_member's_sign": {"agree": 2, "disagree": 0}, "on_each_pair's_order": {"agree": 1, "disagree": 0}, "mean_difference": 0.105, "mean_absolute_difference_as_percent_of_the_mean_size": 3.6, "mean_absolute_difference_in_changes_between_members_as_percent_of_their_mean_size": 3.0}}}, {"quantity": "the mean over a film of the size of ⁶⁷Zn's C_Q at a metal with a share of the trapped electrons at charge 0, in MHz", "methods_and_checks": ["Plane-wave PAW DFT in VASP 6.6.1, with the potentials In_d, Ga_d_GW, Zn, O and H, at 450 eV, in a periodic amorphous cell of about 72 metal atoms, made self-consistent at the one k-point (¼, ¼, ¼). Each run begins with a rough one in PBEsol, which in a charged cell gives a BRMIX warning, as it starts from neutral atoms. Every run is a single point at a structure that r²SCAN relaxed in our DFT code, in a cell that a learned potential had quenched. A defect's structure is a minimum from a search about one site. It needn't be the lowest there, nor its charge the stable one. The cell has one defect for about 100 O, and a uniform background cancels any charge. Its O are matched to the perfect film's by the least movement, which also names any vacant site, and a distance from the defect is from the nearest of that site and its H. r²SCAN and LAK are meta-GGAs, and HSE06 is a screened hybrid. A quadrupole coupling, as NMR sees it, is C_Q = eQV_zz/h, where V_zz is the largest principal value in size of the electric field gradient at the nucleus, with the atoms at rest and no spin. η is that tensor's asymmetry, from 0 to 1, and near 1 the sign of C_Q means little. Q is 2.85783 for ²H, −25.58 for ¹⁷O, 772 for ¹¹⁵In, 107 for ⁷¹Ga and 122 for ⁶⁷Zn, in mb (Pyykkö, Mol. Phys. 116, 1328, 2018), the last good to 8%. The cores are frozen, so their polarisation is left out. The atoms described are any H, any hydroxyl's O, the nearest metal to any H on metal and, where electrons are trapped, the nearby metal or pair of metals whose spheres gain most s electrons in r²SCAN. Beside an H, those must also match the metals that hold the electrons in our DFT code. If that leaves no O or no metal, the most changed one is added, which is that within 4 Å whose 1s level the defect moves most, up or down. In, Ga and Zn count as bonded to O within 2.65, 2.35 and 2.5 Å, and to H within 2.45, 2.2 and 2.25, and H to O within 1.3. Against PySCF's r²SCAN with all electrons in 11 small molecules, the gradients at In, Ga and Zn were on average 10 to 12% too small with the usual potentials, and 2 to 4% with semicore ones, which free the next s and p shells. With either they were about 4% too small at O, and 3% too large at H. In four cells of amorphous InGaZnO₄, semicore potentials raised In's by 10%, Ga's by 9% and Zn's by 4%. No value here is corrected for that. In five defects' cells with the usual potentials, a cutoff of 600 eV or four k-points moved an element's in r²SCAN by under 1% on average. No larger cell was tried, and no second code has repeated a film. Against seven measured couplings of Zn, Ga and O in crystalline oxides and hydroxides, r²SCAN's median miss was 20%, which misses our bar of 15%, LAK's 20% and HSE06's 18%. r²SCAN's were 20 to 26% too small at three Ga, 43% at the one Zn, and up to 17% too large at three O. With semicore potentials, which we tried afterwards, its median miss was 18%. We found none at In or H, or in a film. Sites with no such form, which can be most of them, give no value. Two sites that lead to one form count once, and a quantity is over those that have it in all its methods. The methods share their atoms, so they can agree on a difference that is only the sample's scatter."], "members": [{"member": "In:Ga:Zn = 1:0:5, cooled at 30 K/ps", "note": "Over 28 values, with a standard error of about 2.0. In 11, the form is shallow in r²SCAN, and may ionise in a larger cell. In 2, the form leaves a lasting rearrangement of the film."}, {"member": "In:Ga:Zn = 0:1:5, cooled at 30 K/ps", "note": "Over 33 values, with a standard error of about 1.8. In 4, the form leaves a lasting rearrangement of the film.", "r²SCAN": 21.8, "LAK": 22.5, "HSE06": 22.9}]}, {"quantity": "the mean over a film of the size of ⁶⁷Zn's C_Q at the most changed metal within 4 Å at charge +2, in MHz", "methods_and_checks": ["Plane-wave PAW DFT in VASP 6.6.1, with the potentials In_d, Ga_d_GW, Zn, O and H, at 450 eV, in a periodic amorphous cell of about 72 metal atoms, made self-consistent at the one k-point (¼, ¼, ¼). Each run begins with a rough one in PBEsol, which in a charged cell gives a BRMIX warning, as it starts from neutral atoms. Every run is a single point at a structure that r²SCAN relaxed in our DFT code, in a cell that a learned potential had quenched. A defect's structure is a minimum from a search about one site. It needn't be the lowest there, nor its charge the stable one. The cell has one defect for about 100 O, and a uniform background cancels any charge. Its O are matched to the perfect film's by the least movement, which also names any vacant site, and a distance from the defect is from the nearest of that site and its H. r²SCAN and LAK are meta-GGAs, and HSE06 is a screened hybrid. A quadrupole coupling, as NMR sees it, is C_Q = eQV_zz/h, where V_zz is the largest principal value in size of the electric field gradient at the nucleus, with the atoms at rest and no spin. η is that tensor's asymmetry, from 0 to 1, and near 1 the sign of C_Q means little. Q is 2.85783 for ²H, −25.58 for ¹⁷O, 772 for ¹¹⁵In, 107 for ⁷¹Ga and 122 for ⁶⁷Zn, in mb (Pyykkö, Mol. Phys. 116, 1328, 2018), the last good to 8%. The cores are frozen, so their polarisation is left out. The atoms described are any H, any hydroxyl's O, the nearest metal to any H on metal and, where electrons are trapped, the nearby metal or pair of metals whose spheres gain most s electrons in r²SCAN. Beside an H, those must also match the metals that hold the electrons in our DFT code. If that leaves no O or no metal, the most changed one is added, which is that within 4 Å whose 1s level the defect moves most, up or down. In, Ga and Zn count as bonded to O within 2.65, 2.35 and 2.5 Å, and to H within 2.45, 2.2 and 2.25, and H to O within 1.3. Against PySCF's r²SCAN with all electrons in 11 small molecules, the gradients at In, Ga and Zn were on average 10 to 12% too small with the usual potentials, and 2 to 4% with semicore ones, which free the next s and p shells. With either they were about 4% too small at O, and 3% too large at H. In four cells of amorphous InGaZnO₄, semicore potentials raised In's by 10%, Ga's by 9% and Zn's by 4%. No value here is corrected for that. In five defects' cells with the usual potentials, a cutoff of 600 eV or four k-points moved an element's in r²SCAN by under 1% on average. No larger cell was tried, and no second code has repeated a film. Against seven measured couplings of Zn, Ga and O in crystalline oxides and hydroxides, r²SCAN's median miss was 20%, which misses our bar of 15%, LAK's 20% and HSE06's 18%. r²SCAN's were 20 to 26% too small at three Ga, 43% at the one Zn, and up to 17% too large at three O. With semicore potentials, which we tried afterwards, its median miss was 18%. We found none at In or H, or in a film. Sites with no such form, which can be most of them, give no value. Two sites that lead to one form count once, and a quantity is over those that have it in all its methods. The methods share their atoms, so they can agree on a difference that is only the sample's scatter."], "members": [{"member": "In:Ga:Zn = 1:0:5, cooled at 30 K/ps", "note": "Over 24 values, with a standard error of about 3.0. In 8, the form leaves a lasting rearrangement of the film. In 2, the form lies over another that a wider search found at its site. In 1, the form relaxes to another structure in HSE06.", "r²SCAN": 43.9, "LAK": 44.7, "HSE06": 44.7}, {"member": "In:Ga:Zn = 0:1:5, cooled at 30 K/ps", "note": "Over 25 values, with a standard error of about 2.2. In 11, the form leaves a lasting rearrangement of the film. In 4, the form lies over another that a wider search found at its site.", "r²SCAN": 48.7, "LAK": 49.2, "HSE06": 50.0}], "agreement": {"margin": 4.2, "all methods": {"on_each_member's_sign": {"agree": 2, "disagree": 0}, "on_each_pair's_order": {"agree": 1, "disagree": 0}}, "LAK against r²SCAN": {"on_each_member's_sign": {"agree": 2, "disagree": 0}, "on_each_pair's_order": {"agree": 1, "disagree": 0}, "mean_difference": 0.65, "mean_absolute_difference_as_percent_of_the_mean_size": 1.4, "mean_absolute_difference_in_changes_between_members_as_percent_of_their_mean_size": 6.3}, "HSE06 against r²SCAN": {"on_each_member's_sign": {"agree": 2, "disagree": 0}, "on_each_pair's_order": {"agree": 1, "disagree": 0}, "mean_difference": 1.05, "mean_absolute_difference_as_percent_of_the_mean_size": 2.3, "mean_absolute_difference_in_changes_between_members_as_percent_of_their_mean_size": 10.4}}}]}